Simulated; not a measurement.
{"formula": "GaGeTe", "space_group": "R-3m", "property": "electric field gradients and quadrupole couplings", "method": {"name": "r²SCAN+rVV10", "program": "dft", "known_error": "In our tests on 74 crystals, 83 quadrupole couplings of various elements lay typically 10% from the measured ones, and within 25% four times in five, though small ones can be far off."}, "notes": ["The gradients are for atoms at rest. Vzz is the tensor's principal value of largest size. A coupling is the size of eQVzz/h, for the isotope's tabulated quadrupole moment Q (Stone, IAEA, INDC(NDS)-0833, 2021).", "Spin–orbit coupling is left out, which can move the gradients at and beside Te. In our tests it moved some heavy elements' by next to nothing, and Bi's in Bi₂Se₃ by over half.", "The remaining notes are on the crystal's structure and ground state.", "Without spin–orbit coupling, a narrow gap in r²SCAN+rVV10 of a compound of Sb, Te, Hg or Tl can be too wide as well as too narrow."], "structure": {"cell": {"a": 4.05, "c": 35.077}, "sites": [["Ga", "6c", 0, 0, 0.2472], ["Ge", "6c", 0, 0, 0.178], ["Te", "6c", 0, 0, 0.3835]], "relaxed_in": "r²SCAN+rVV10", "starting_structure": "a calculated one from the Materials Project"}, "values": {"sites": {"Ga": {"Vzz_1e21_V_per_m2": -7.5, "asymmetry": 0.0, "Vzz_axis": "along c (towards a neighbouring Ge)", "isotope": "69Ga", "quadrupole_coupling_size_MHz": 31.0, "highest_NQR_line_MHz": 15.5}, "Ge": {"Vzz_1e21_V_per_m2": -2.71, "asymmetry": 0.0, "isotope": "73Ge", "quadrupole_coupling_size_MHz": 12.8, "highest_NQR_line_MHz": 2.14}, "Te": {"Vzz_1e21_V_per_m2": -17.2, "asymmetry": 0.0}}}, "ground_state": {"method": "r²SCAN+rVV10", "program": "dft", "energy_above_hull_meV_per_atom": 0, "magnetic_order": "none"}, "notes_on_the_results": {"notes": ["By Löwdin's projections, Ga's p orbital along the axis of Vzz holds 0.72 electrons, and the two across it 0.59 each on average. These counts move charge from anions to cations, so they compare only between sites with like neighbours, and to about 0.03 electron. So small an imbalance says little about the gradient."]}, "run_times": {"this_property": ["r²SCAN+rVV10 single point with electric field gradients (6 atoms, 338 k-points): 9 s on 4 vCPUs (AMD EPYC).", "r²SCAN+rVV10 single point (6 atoms, 338 k-points): 11 s on 4 vCPUs (AMD EPYC).", "Together these used 80 vCPU-seconds."]}}